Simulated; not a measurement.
{"formula": "ScZn2In", "space_group": "P4/mmm", "property": "electric field gradients and quadrupole couplings", "method": {"name": "r²SCAN", "program": "dft", "known_error": "In our tests on 74 crystals, 83 quadrupole couplings of various elements lay typically 10% from the measured ones, and within 25% four times in five, though small ones can be far off."}, "notes": ["The gradients are for atoms at rest. Vzz is the tensor's principal value of largest size. A coupling is the size of eQVzz/h, for the isotope's tabulated quadrupole moment Q (Stone, IAEA, INDC(NDS)-0833, 2021).", "Spin–orbit coupling is left out, which can move the gradients at and beside In. In our tests it moved some heavy elements' by next to nothing, and Bi's in Bi₂Se₃ by over half."], "caution": "Some of these results are doubtful; see the notes after them.", "values": {"sites": {"Sc": {"Vzz_1e21_V_per_m2": -0.43, "asymmetry": 0.0, "isotope": "45Sc", "quadrupole_coupling_size_MHz": 2.27, "highest_NQR_line_MHz": 0.486}, "Zn": {"Vzz_1e21_V_per_m2": 2.66, "asymmetry": 0.05, "isotope": "67Zn", "quadrupole_coupling_size_MHz": 7.85, "highest_NQR_line_MHz": 2.35}, "In": {"Vzz_1e21_V_per_m2": 11.2, "asymmetry": 0.0, "Vzz_axis": "along c", "isotope": "115In", "quadrupole_coupling_size_MHz": 210, "highest_NQR_line_MHz": 35.0}}}, "structure": {"cell": {"a": 4.215, "c": 4.117}, "sites": [["Sc", "1a", 0, 0, 0], ["Zn", "2e", 0, 0.5, 0.5], ["In", "1c", 0.5, 0.5, 0]], "relaxed_in": "r²SCAN", "starting_structure": "a calculated one from the Alexandria database"}, "ground_state": {"method": "r²SCAN", "program": "dft", "energy_above_hull_meV_per_atom": 51, "magnetic_order": "none"}, "notes_on_the_results": {"notes": ["By Löwdin's projections, In's p orbital along the axis of Vzz holds 0.93 electrons, and the two across it 1.05 each on average. These counts move charge from anions to cations, so they compare only between sites with like neighbours, and to about 0.03 electron. In our tests an imbalance of under 0.2 electron followed the gradient poorly.", "At Sc and Zn, a coarser mesh of k-points may change the gradient by up to a quarter, or by 0.04 × 10²¹ V/m² where it is small."]}, "run_times": {"this_property": ["r²SCAN single point with electric field gradients (4 atoms, 13,718 k-points): 14 s on 16 vCPUs (AMD EPYC).", "r²SCAN single point with electric field gradients (4 atoms, 5,200 k-points): 24 s on 4 vCPUs (AMD EPYC).", "r²SCAN single point (4 atoms, 2,662 k-points): 19 s on 4 vCPUs (AMD EPYC).", "Together these used 6.6 vCPU-minutes."]}}